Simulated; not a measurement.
{"step": "Mo(CH3)Cl3* + H* → MoCl3* + CH4*", "face": "Mo(110)", "about": "Part of a network of reactions for the thermal atomic layer deposition of Mo on itself. The slab was cut from the crystal at rev-vdW-DF2's lattice (a = 3.149 Å), and is 6.7 Å thick, with its lowest 50% of atoms held. In rev-vdW-DF2's tests of this slab with Cl, CO and an adatom, a finer k-mesh than the energies' moved an energy of adsorption by up to 0.03 eV (1.5%), a wider cell (where the site was the same) by 0.02 eV (0.8%), and more held layers by 0.02 eV (0.9%), where the percentages are of those energies' mean size. ", "method": "Plane-wave PAW DFT in our DFT code. rev-vdW-DF2 made the structures and vibrations, from starts that learned potentials proposed, and r²SCAN+rVV10, optB88-vdW and RPBE are single points on those structures. optB88-vdW is close kin to rev-vdW-DF2, so their agreement shows little, and RPBE has no dispersion, so it binds large fragments too weakly. A star marks what is adsorbed. Each fragment is alone in its cell on a clean face, where a film that grows is crowded and rough. Energies are electronic, with no zero-point energy unless they say so. The slab is Mo64, with its lowest 32 atoms held, in a cell of 1.12 nm² by 25 Å, with a dipole correction. Its k-mesh is 2×2 shifted for structures and 3×3 for energies, which are extrapolated from a Gaussian smearing of 0.2 eV. Each energy had a search for lower electronic states. rev-vdW-DF2's also tested for a magnet, and the other methods have spin only where it found one. Wavenumbers are with the slab held still, so by the reduced mass the stretch of a bond to one of its atoms is too low, by up to about half where that atom is much the lighter. Reactants and products are each at their lowest found, and apart, from runs that aren't among those timed here. Atoms count as bonded within 1.22 times the sum of their covalent radii plus 0.1 Å, and hollows of different stacking aren't told apart.", "search": "The learned potential PET-MAD began 36 scans and 80 guesses with the bonds half made, and refined the lowest. Another learned potential climbed from 32 copies of the lowest tops. DFT tried 4 of the lowest paths, and a lower one may exist. Moves between sites and conformers are taken to be faster than the step. One calculator jumped between all these structures, which is the likely cause of any warning on its trajectory's energy.", "known_errors": ["Against 15 barriers of small molecules on Ru, Rh, Ir and NiAl, derived from measurements (three are those of functionals that match molecular beams, one of them RPBE), the mean absolute error was 0.41 eV (46% of the mean size) in rev-vdW-DF2, 0.50 (55%) in r²SCAN+rVV10, 0.35 (39%) in optB88-vdW and 0.16 (18%) in RPBE. On average rev-vdW-DF2 put the 7 from the gas 0.56 eV (77%) too low, the 5 splittings on the surface 0.29 eV (31%) too low and the 3 recombinations 0.28 eV (22%) too high. In rev-vdW-DF2, 29 differences between them of over 0.2 eV (0.87 on average) were 58% off, and 86% had the right sign. So rev-vdW-DF2 missed our pass mark (0.2 eV and 25%, with differences under 50% off and 85% right in sign). RPBE met it. Trends between faces are barely tested. No measured case had a halogen, a precursor or a large ligand, or was on Mo or a silicide.", "In all 26 whole reactions that were checked against tabulated enthalpies (of metal halides, carbonyls and RuO₄), all four methods put the way from the gaseous precursor to the film too far uphill, by a mean 1.6 to 1.9 eV a molecule (47% to 57% of the mean size). Their spread doesn't show this error, and how it's shared among the steps is unknown.", "A random 162 steps were searched again on PET-MAD alone, about three times as hard and from another seed. In rev-vdW-DF2 its top was over 0.1 eV lower (about 14% of a typical barrier) in 24, and that much higher in 11. Only 10 of the lower ones were converged saddles that lead to the products, and those were at most 0.5 eV lower.", "As a test of the program alone, VASP made r²SCAN+rVV10 single points on the same structures for 1099 steps of smaller fragments without spin. Its barriers differed from our DFT code's by a mean 0.004 eV (0.6% of their mean size), and by at most 0.03."], "outcome": "On the lowest proposed path DFT couldn't converge this step's saddle, so the barrier is only an estimate, which may be too high or too low. The top is no stationary point: DFT relaxed it with its reacting coordinates held where PET-MAD's path was highest, and with springs on any other bond within the adsorbate that was about to part. ", "reaction_energy_eV": {"rev-vdW-DF2": 1.02, "r²SCAN+rVV10": 1.12, "optB88-vdW": 0.91, "RPBE": 0.45, "range": "0.67 eV, 77% of their mean size (0.21 eV without RPBE)", "signs": "agree"}, "in_rev-vdW-DF2": {"apart": {"Mo(CH3)Cl3*": "Mo to 4 Mo; C to 1 Mo; H to 1 Mo; Cl to 1 Mo (×2); Cl to 3 Mo", "H*": "H to 3 Mo", "MoCl3*": "Mo to 3 Mo; Cl to 2 Mo (×2)", "CH4*": "no bond to the slab"}, "at_the_top": {"bonds_to_the_slab_Å": {"Mo1–Mo(s)": [2.43, 2.5, 2.61], "C2–Mo(s)": [2.28, 2.45], "H3–Mo(s)": [2.02], "Cl6–Mo(s)": [2.61, 2.66, 2.89], "Cl7–Mo(s)": [2.57, 2.65], "Cl8–Mo(s)": [2.56, 2.61, 2.7], "H9–Mo(s)": [1.79, 2.13]}, "own_bonds_Å": {"C2–H3": 1.17, "C2–H4": 1.11, "C2–H5": 1.1, "Mo1–Cl6": 2.64, "Mo1–Cl7": 2.46, "Mo1–Cl8": 2.86}, "bader_charge_e": -2.02, "bader_charges_e": {"Mo1": 0.41, "C2": -0.39, "H3": -0.05, "H4": 0.04, "H5": 0.02, "Cl6": -0.62, "Cl7": -0.62, "Cl8": -0.62, "H9": -0.19}, "work_function_eV": {"clean": 4.84, "with_it": 4.23}, "d_band_centre_of_the_bonded_atoms_when_clean_eV": -0.21, "largest_move_of_a_slab_atom_Å": 0.14, "wavenumbers_cm-1": "720i 312i 61 97 106 118 136 140 159 160 171 185 198 215 237 267 345 411 599 921 1258 1287 1412 1653 2215 2891 2945"}}, "notes": ["Past the top further bonds part, to give MoCl2* + CH4* + Cl*, so the path doesn't end at the equation's products, and any backward rate follows only from detailed balance."], "run_times": ["a search for a fragment's poses with the learned potential PET-MAD (72 atoms): 806 s on 16 vCPUs (Intel Xeon).", "a search for a step's saddles with the learned potential PET-MAD (73 atoms): 3,385 s on 16 vCPUs (Intel Xeon).", "rev-vdW-DF2 search for a saddle and its ends in our DFT code, with the learned potential PET-MAD choosing the steps (73 atoms): 4,976 s on 16 vCPUs (AMD EPYC).", "rev-vdW-DF2 relaxation of a slab in our DFT code (64 atoms): 29 s on 16 vCPUs (AMD EPYC).", "rev-vdW-DF2 single point on a slab in our DFT code, with a search for lower electronic states, 3 runs (64 to 73 atoms): 20 to 516 s each on 16 vCPUs (AMD EPYC, Intel Xeon).", "r²SCAN+rVV10 single point on a slab in our DFT code, with a search for lower electronic states, 2 runs (64 to 73 atoms): 166 to 706 s each on 16 vCPUs (AMD EPYC, Intel Xeon).", "optB88-vdW single point on a slab in our DFT code, with a search for lower electronic states, 2 runs (64 to 73 atoms): 41 to 88 s each on 16 vCPUs (AMD EPYC, Intel Xeon).", "RPBE single point on a slab in our DFT code, with a search for lower electronic states, 2 runs (64 to 73 atoms): 45 to 59 s each on 16 vCPUs (AMD EPYC).", "searches for saddles and their ends with a learned potential, and not DFT (73 atoms): 37 s on one shared H100.", "rev-vdW-DF2 force constants of an adsorbate by finite differences in our DFT code, 2 runs (73 atoms): 451 to 1,103 s each on 16 vCPUs (AMD EPYC, Intel Xeon)."]}